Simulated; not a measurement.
{"formula": "Y2Fe2Rh2IrB4", "space_group": "Fmmm", "property": "magnetic ground state among collinear orders", "method": {"name": "r²SCAN", "program": "dft", "known_error": "On metals of V to Ni other than oxides and halides in our tests, it told rightly whether a magnet has a net moment or is an antiferromagnet in 82 of 96, made strong magnets' net moments 14% too large on average, and gave moments to 13 of 22 that have no magnetic order. Its competing phases and elements may have used any of our builds. Put on one zero, their energies agreed within 0.13 meV per atom in nine of ten, but about one magnetic run in fifty ended in another state."}, "notes": ["The moments are spins alone, and a site's is that within a sphere whose radius is about 0.4 of its atom's shortest bond.", "The values with spin–orbit coupling rest on a further run, with no atom moved and the spins started along c. All the others leave it out.", "r²SCAN puts the magnetic metals Cr, Fe and Co too low in energy beside many of their compounds, so one that has been made can seem unstable, most of all where that element is among its competing phases.", "Plain r²SCAN's moments in the antiferromagnetic metals that we tested were about right where the measured ones are large, but 1 to 2 μB too high where those are about 2 μB or less. Plain r²SCAN also gives moments, small or large, to many metals that have no magnetic order."], "caution": "Some of these results are doubtful; see the notes after them.", "structure": {"cell": {"a": 5.294, "b": 9.668, "c": 11.393}, "sites": [["Y", "8i", 0, 0, 0.3574], ["Fe", "8e", 0.25, 0.25, 0], ["Rh", "8f", 0.25, 0.25, 0.25], ["Ir", "4a", 0, 0, 0], ["B", "16m", 0, 0.1638, 0.1264]], "relaxed_in": "r²SCAN", "starting_structure": "a calculated one from the Open Quantum Materials Database"}, "values": {"magnetic_order": "antiferromagnetic", "kind_of_order_is_decided_in_this_method": true, "net_moment_μB_per_formula_unit": 0.0, "site_moments_μB": {"Fe": [2.2, -2.2], "B": [0.06, -0.06]}, "with_spin_orbit": {"sizes_of_spin_moments_μB": {"Fe": 2.2}}, "without_it_on_the_same_k_points": {"sizes_of_spin_moments_μB": {"Fe": 2.2}}, "list_of_orders": [{"order": "the ground state's order (spins opposed in none of the Fe–Fe pairs at 2.64 Å, all at 4.84 Å and none at 5.69 Å)", "energy_meV_per_magnetic_atom": -18.0}, {"order": "parallel spins", "energy_meV_per_magnetic_atom": 0}, {"order": "spins opposed in all of the Fe–Fe pairs at 2.64 Å, none at 4.84 Å and none at 5.69 Å", "energy_meV_per_magnetic_atom": 12.4}, {"order": "spins opposed in none of the Fe–Fe pairs at 2.64 Å, all at 4.84 Å and all at 5.69 Å", "energy_meV_per_magnetic_atom": 33}]}, "ground_state": {"method": "r²SCAN", "program": "dft", "energy_above_hull_meV_per_atom": 60}, "notes_on_the_results": {"notes": ["By their coarse meshes of k-points, the list's energies can be several meV off.", "Spins are parallel out to 2.65 Å, and opposed in all of the Fe–Fe pairs at 4.83 Å and in none at 5.29 Å. The spins form alternating (010) layers, 4.8 Å apart.", "This is the lowest state found from 15 collinear starts. The list's distances and energies, per Fe, are from rougher runs with fewer k-points, on the structure relaxed from parallel spins. With the two compared states relaxed and with the full k-points, this state lies 15.4 meV per Fe below parallel spins. The list leaves out further states, from +37 up."]}}